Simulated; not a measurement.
{"property": "binding energies and charge levels of a defect pair", "host": "α-Al₂O₃", "formula": "Al2O3", "space_group": "R-3c", "defect": "La on a site of Al next to Zr on a site of Al", "symbol": "La_Al–Zr_Al", "method": "The defects' values and the gaps are calculated by DFT, and not measured. The main ones are the hybrid HSE06's, with PBE0's and r²SCAN's beside them where those were obtained. The program is the DFT code, a plane-wave PAW code, at 420 eV, with one mean-value k-point in each supercell. In every functional the cell is held at r²SCAN's lattice, and the host's sites and the distances between them are r²SCAN's. At each charge r²SCAN relaxed many starts in the small cell (sites, bonds made or broken, spins and random moves), and the best of those in the main cell. HSE06 then relaxed the best few at the charges that might be stable, with further starts where a carrier might settle on one atom. PBE0, whose gap is wider, relaxed HSE06's lowest states again. Charged cells have Kumagai and Oba's correction (Phys. Rev. B 89, 195205), by our own code, with the static permittivity. Band edges are the perfect crystal's in the same functional, a hybrid's from a coarse mesh plus r²SCAN's change to a fine one, and they aren't shifted to the measured gap. As a check of the size, r²SCAN's lowest structures were relaxed again in the large cell. There is no spin–orbit coupling, dispersion term or vibrational energy. Each run's spin is collinear and fixed. Open shells with no net spin were tried only on dangling bonds in a covalent crystal, or where some moments had turned over by themselves. Holes on separate anions were mostly tried only with parallel spins, so their net spin is undecided.", "known_error": "Against 60 measured levels of pairs, most of them in Si and none a deep one in an oxide, this method's HSE06 missed by 0.09 eV on average and by at most 0.42, so close levels or spins may be in the wrong order, and 14 of the 60 came out metastable or at or beyond a band's edge. Against 18 measured binding energies HSE06 missed by 0.21 eV on average and by at most 0.74, nearly always binding too strongly. Other functionals' values weren't checked against measurements. Levels in wide-gap oxides and nitrides are probably less sure, since they move with the share of exact exchange. The large cell moved about 95% of r²SCAN's levels and bindings by 0.09 eV or less, though it tends to move a layered host's further. Searching 61 defects again, with three times the random moves, found a lower state in HSE06 for 5 of them, by 0.2 to 0.5 eV, and at 7 of 183 stable charges.", "definitions": "The two parts are nearest neighbours of their kinds of site, and an interstitial lies beside its partner or on an atom beside it. A binding energy is the separate parts' energy less the pair's, so it's positive where they attract. At a fixed charge the parts share it in the cheapest way that their counted states allow, which may leave a hole (h⁺) or an electron (e⁻) to the crystal. At a given Fermi level each has its own stable charge, and electrons come and go at that level. A neutral defect is the lowest of its neutral state and its charged ones with their carriers given to the crystal, at the band's edge or self-trapped. Each charge has the lowest sites, shape and spin that were found for it, so a level may join states on unlike sites. Levels are thermodynamic. Stable charges, structures and unlabelled values are HSE06's. A level at or just beyond an edge is of a localised state, and may lie inside the real gap, above all where HSE06's is too narrow. Another functional's values are for the same charges, from its own valence band, and may lie outside its own gap. They're left out where no such state was obtained in it, or its lowest isn't counted. A state isn't counted if a carrier has over 30% of its weight spread on the far half of the atoms, so shallow, hydrogen-like levels are missing, and such a donor or acceptor shows as charged across the gap. Nor is one in which the host breaks down at an extreme charge, by joining its anions with more holes than the parts bring or by further atoms leaving their sites, though most that have a milder charge's shape do count, as do most pairs with v_O at +2. Such states weren't searched in full. A state's energy is its cell's less the perfect cell's, with its electrons exchanged at the valence band's top and no reservoir for its atoms. Its nearest atoms are in Å from its middle. An atom's moment is the spin in its share of the cell, which can be a neighbour's dangling bond's. A small v is a vacancy.", "notes_with_values_in_HSE06_unless_they_name_another_method": ["Some of these results are doubtful; see the notes after them."], "band_gap_eV": {"HSE06": 8.11, "PBE0": 8.86, "r2SCAN": 7.14}, "binding_energies": {"at_fixed_charge": [{"reaction": "La_Al(+2) + Zr_Al(+1) → La_Al–Zr_Al(+3)", "binding_eV": {"HSE06": -0.23, "PBE0": -0.23, "r2SCAN": -0.34, "r2SCAN_in_the_large_cell": -0.23}}, {"reaction": "La_Al(+1) + Zr_Al(+1) → La_Al–Zr_Al(+2)", "binding_eV": {"HSE06": 0.06, "PBE0": 0.06, "r2SCAN": 0.01, "r2SCAN_in_the_large_cell": 0.08}}, {"reaction": "La_Al(0) + Zr_Al(+1) → La_Al–Zr_Al(+1)", "binding_eV": {"HSE06": 0.37, "PBE0": 0.37, "r2SCAN": 0.36, "r2SCAN_in_the_large_cell": 0.44}}, {"reaction": "La_Al(0) + Zr_Al(0) → La_Al–Zr_Al(0)", "binding_eV": {"HSE06": 0.39, "PBE0": 0.38, "r2SCAN": 0.47, "r2SCAN_in_the_large_cell": 0.56}}, {"reaction": "La_Al(0) + Zr_Al(-1) → La_Al–Zr_Al(-1)", "binding_eV": {"HSE06": 0.76, "PBE0": 0.75, "r2SCAN": 0.86, "r2SCAN_in_the_large_cell": 0.92}}, {"reaction": "La_Al(0) + Zr_Al(-1) + e⁻ → La_Al–Zr_Al(-2)", "binding_eV": {"HSE06": 0.88}}], "by_fermi_level_in_HSE06": [{"fermi_level": "the valence band's top", "reaction": "La_Al(+2) + Zr_Al(+1) → La_Al–Zr_Al(+3)", "binding_eV": {"HSE06": -0.23}}, {"fermi_level": "mid-gap", "reaction": "La_Al(0) + Zr_Al(+1) → La_Al–Zr_Al(+1)", "binding_eV": {"HSE06": 0.37}}, {"fermi_level": "the conduction band's bottom", "reaction": "La_Al(0) + Zr_Al(-1) + e⁻ → La_Al–Zr_Al(-2)", "binding_eV": {"HSE06": 0.88}}], "between_neutral_defects_in_HSE06": {"binding_eV": {"HSE06": 0.39}, "with_their_carriers_in_the_crystal": []}, "further_apart_in_r2SCAN": {"charge": 1, "about": "Some pairings beyond nearest neighbours, on the nearest pair's kinds of site, each relaxed once at its spin, with no search. A negative energy means that it's bound more strongly.", "pairings": [{"sites_apart_Å": 3.85, "energy_above_the_nearest_pair_eV": {"r2SCAN": 0.75}}]}}, "stable_charges_in_HSE06": [3, 2, 1, 0, -1, -2], "charge_transition_levels": [{"transition": "(+3/+2)", "above_valence_band_eV": {"HSE06": 0.07, "PBE0": 0.45, "r2SCAN": -0.49, "r2SCAN_in_the_large_cell": -0.44}, "below_conduction_band_in_HSE06_eV": 8.03}, {"transition": "(+2/+1)", "above_valence_band_eV": {"HSE06": 0.47, "PBE0": 0.85, "r2SCAN": -0.06, "r2SCAN_in_the_large_cell": -0.08}, "below_conduction_band_in_HSE06_eV": 7.64}, {"transition": "(+1/0)", "above_valence_band_eV": {"HSE06": 6.12, "PBE0": 6.51, "r2SCAN": 5.31, "r2SCAN_in_the_large_cell": 5.29}, "below_conduction_band_in_HSE06_eV": 1.99}, {"transition": "(0/-1)", "above_valence_band_eV": {"HSE06": 7.0, "PBE0": 7.4, "r2SCAN": 6.18, "r2SCAN_in_the_large_cell": 6.21}, "below_conduction_band_in_HSE06_eV": 1.1}, {"transition": "(-1/-2)", "above_valence_band_eV": {"HSE06": 7.99, "PBE0": 8.37, "r2SCAN": 7.22, "r2SCAN_in_the_large_cell": 7.24}, "below_conduction_band_in_HSE06_eV": 0.12}], "parts_alone": {"La_Al": {"stable_charges_in_HSE06": [2, 1, 0], "charge_transition_levels": [{"transition": "(+2/+1)", "above_valence_band_eV": {"HSE06": 0.36, "PBE0": 0.74, "r2SCAN": -0.15, "r2SCAN_in_the_large_cell": -0.14}, "below_conduction_band_in_HSE06_eV": 7.74}, {"transition": "(+1/0)", "above_valence_band_eV": {"HSE06": 0.78, "PBE0": 1.16, "r2SCAN": 0.3, "r2SCAN_in_the_large_cell": 0.28}, "below_conduction_band_in_HSE06_eV": 7.33}]}, "Zr_Al": {"stable_charges_in_HSE06": [1, 0, -1], "charge_transition_levels": [{"transition": "(+1/0)", "above_valence_band_eV": {"HSE06": 6.14, "PBE0": 6.52, "r2SCAN": 5.41, "r2SCAN_in_the_large_cell": 5.41}, "below_conduction_band_in_HSE06_eV": 1.97}, {"transition": "(0/-1)", "above_valence_band_eV": {"HSE06": 7.37, "PBE0": 7.77, "r2SCAN": 6.57, "r2SCAN_in_the_large_cell": 6.56}, "below_conduction_band_in_HSE06_eV": 0.73}]}}, "states": [{"method": "HSE06", "charge": 3, "stable_for_fermi_levels_eV": [0.0, 0.07], "net_spin_μB": 2, "structure": "One La lies 0.61 Å from a 6-fold site of Al, with 10 O at 2.12 to 3.03 Å. One Zr lies on a 6-fold site of Al, with 6 O at 1.99 to 2.12 Å. Those two atoms are 3.30 Å apart. Its largest moments, in μB, are 0.58 on O, 0.55 on O, 0.35 on O and 0.31 on O.", "energy_eV": {"HSE06": -9365.531}, "of_which_Kumagai_Oba_correction_eV": 2.399, "nearest_atoms": ["La 0.03 0.03 1.65", "Zr -0.03 -0.03 -1.65", "O -0.83 -1.65 -2.48", "O -1.01 1.49 -2.49", "O 1.79 0.09 -2.49", "O -1.60 0.00 -0.26", "O 0.78 -1.40 -0.27", "O 0.80 1.36 -0.28", "O -1.13 -1.74 1.90", "O 2.21 -0.23 1.94", "O -0.94 2.00 1.94", "O -0.78 4.09 1.76", "O 3.95 -1.43 1.74"]}, {"method": "HSE06", "charge": 2, "stable_for_fermi_levels_eV": [0.07, 0.47], "net_spin_μB": 1, "structure": "One La lies 0.62 Å from a 6-fold site of Al, with 11 O at 2.13 to 3.06 Å. One Zr lies on a 6-fold site of Al, with 6 O at 2.00 to 2.10 Å. Those two atoms are 3.29 Å apart. Its largest moments, in μB, are 0.52 on O and 0.36 on O.", "energy_eV": {"HSE06": -9365.457}, "of_which_Kumagai_Oba_correction_eV": 1.309, "nearest_atoms": ["La 0.04 0.00 1.65", "Zr -0.04 0.00 -1.65", "O -1.03 1.51 -2.50", "O -0.84 -1.62 -2.50", "O 1.76 0.11 -2.51", "O -1.62 0.01 -0.28", "O 0.78 1.38 -0.29", "O 0.77 -1.39 -0.31", "O -1.16 -1.74 1.89", "O -0.98 1.84 1.88", "O 2.23 -0.21 1.93", "O 3.93 -1.40 1.74"], "next_state_found": {"method": "HSE06", "higher_by_eV": {"HSE06": 0.1}, "net_spin_μB": 1, "structure": "One Zr lies on a 6-fold site of Al, with 6 O at 1.95 to 2.16 Å. One La lies 0.57 Å from a 6-fold site of Al, with 10 O at 2.14 to 3.01 Å. Those two atoms are 3.80 Å apart. Its largest moments, in μB, are 0.53 on O and 0.36 on O."}}, {"method": "HSE06", "charge": 1, "stable_for_fermi_levels_eV": [0.47, 6.12], "net_spin_μB": 0, "structure": "One La lies 0.63 Å from a 6-fold site of Al, with 9 O at 2.13 to 2.78 Å. One Zr lies on a 6-fold site of Al, with 6 O at 2.01 to 2.08 Å. Those two atoms are 3.28 Å apart.", "energy_eV": {"HSE06": -9364.988}, "of_which_Kumagai_Oba_correction_eV": 0.509, "nearest_atoms": ["La 0.00 0.00 1.64", "Zr 0.00 0.00 -1.64", "O 1.80 0.11 -2.53", "O -1.00 1.50 -2.53", "O -0.80 -1.62 -2.53", "O 0.81 1.40 -0.32", "O 0.81 -1.40 -0.32", "O -1.61 0.00 -0.32", "O 2.12 -0.10 1.87", "O -1.15 -1.78 1.87", "O -0.97 1.89 1.87"], "next_state_found": {"method": "HSE06", "higher_by_eV": {"HSE06": 0.14}, "net_spin_μB": 0, "structure": "One La lies 0.58 Å from a 6-fold site of Al, with 10 O at 2.13 to 3.06 Å. One Zr lies on a 6-fold site of Al, with 6 O at 1.95 to 2.16 Å. Those two atoms are 3.77 Å apart."}}, {"method": "HSE06", "charge": 0, "stable_for_fermi_levels_eV": [6.12, 7.0], "net_spin_μB": 1, "structure": "One La lies 0.45 Å from a 6-fold site of Al, with 9 O at 2.15 to 2.95 Å. One Zr lies on a 6-fold site of Al, with 6 O at 2.08 to 2.13 Å. Those two atoms are 3.04 Å apart. Its largest moments, in μB, are 0.60 on Zr.", "energy_eV": {"HSE06": -9358.868}, "of_which_Kumagai_Oba_correction_eV": 0, "nearest_atoms": ["La 0.00 0.00 1.52", "Zr 0.00 0.00 -1.52", "O -1.04 1.54 -2.45", "O 1.85 0.13 -2.45", "O -0.81 -1.67 -2.45", "O 0.87 -1.48 -0.26", "O 0.85 1.49 -0.26", "O -1.72 -0.01 -0.26", "O 2.11 -0.12 1.95", "O -1.15 -1.77 1.95", "O -0.95 1.88 1.95"], "next_state_found": {"method": "HSE06", "higher_by_eV": {"HSE06": 0.09}, "net_spin_μB": 1, "structure": "One La lies 0.52 Å from a 6-fold site of Al, with 9 O at 2.14 to 2.93 Å. One Zr lies on a 6-fold site of Al, with 6 O at 2.01 to 2.22 Å. Those two atoms are 2.97 Å apart. Its largest moments, in μB, are 0.61 on Zr and 0.10 on La."}}, {"method": "HSE06", "charge": -1, "stable_for_fermi_levels_eV": [7.0, 7.99], "net_spin_μB": 2, "structure": "One La lies 0.40 Å from a 6-fold site of Al, with 8 O at 2.16 to 3.06 Å and 1 Zr at 2.78 Å. One Zr lies on a 6-fold site of Al, with 6 O at 2.08 to 2.24 Å. Those two atoms are 2.78 Å apart. Its largest moments, in μB, are 1.09 on Zr, 0.28 on La and 0.10 on O.", "energy_eV": {"HSE06": -9351.865}, "of_which_Kumagai_Oba_correction_eV": -0.166, "nearest_atoms": ["La 1.13 0.66 0.48", "Zr -1.13 -0.66 -0.48", "O -0.32 -2.40 -1.27", "O -0.24 0.95 -1.47", "O -3.07 -0.47 -1.32", "O 0.11 -1.11 1.19", "O 0.23 2.59 0.95", "O -2.01 0.67 1.04", "O 3.28 0.59 0.96", "O -2.03 -2.06 1.03", "O 2.09 -0.57 -1.38", "O 1.98 2.14 -1.36"], "next_state_found": {"method": "HSE06", "higher_by_eV": {"HSE06": 0.21}, "net_spin_μB": 2, "structure": "One La lies 0.61 Å from a 6-fold site of Al, with 9 O at 2.15 to 2.92 Å. One Zr lies on a 6-fold site of Al, with 6 O at 2.08 to 2.21 Å. Those two atoms are 3.08 Å apart. Its largest moments, in μB, are 1.15 on Zr, 0.17 on La and 0.11 on O."}}, {"method": "HSE06", "charge": -2, "stable_for_fermi_levels_eV": [7.99, 8.11], "net_spin_μB": 1, "structure": "One La lies 0.31 Å from a 6-fold site of Al, with 8 O at 2.18 to 3.14 Å and 1 Zr at 2.71 Å. One Zr lies on a 6-fold site of Al, with 6 O at 2.08 to 2.27 Å. Those two atoms are 2.71 Å apart. Its largest moments, in μB, are 0.60 on Zr and 0.17 on La.", "energy_eV": {"HSE06": -9343.878}, "of_which_Kumagai_Oba_correction_eV": -0.026, "nearest_atoms": ["La 1.12 0.64 0.43", "Zr -1.12 -0.64 -0.43", "O -0.52 -2.47 -1.21", "O -0.32 1.05 -1.41", "O 0.02 -1.01 1.32", "O -3.10 -0.42 -1.26", "O 3.25 0.66 1.04", "O -2.05 0.71 1.09", "O 0.20 2.60 1.01", "O -2.11 -2.02 1.08", "O 2.28 -0.39 -1.42", "O 1.92 2.23 -1.32"], "next_state_found": {"method": "HSE06", "higher_by_eV": {"HSE06": 0.15}, "net_spin_μB": 1, "structure": "One Zr lies on a 6-fold site of Al, with 6 O at 2.11 to 2.21 Å and 1 Al at 2.58 Å. One La lies 0.51 Å from a 6-fold site of Al, with 9 O at 2.15 to 3.05 Å. Those two atoms are 2.93 Å apart. Of the host's other atoms, these have drawn apart: Al–O from 1.97 to 2.71 Å. Its largest moments, in μB, are 0.57 on Zr and 0.18 on La."}}, {"method": "HSE06", "charge": -3, "stable_for_fermi_levels_eV": null, "net_spin_μB": 2, "structure": "One La lies 0.36 Å from a 6-fold site of Al, with 8 O at 2.12 to 3.08 Å. One Zr lies on a 6-fold site of Al, with 6 O at 2.13 to 2.23 Å and 1 Al at 2.61 Å. Those two atoms are 2.87 Å apart. Of the host's other atoms, these have drawn together: Al–Al from 3.85 to 2.60 Å. Of the host's other atoms, these have drawn apart: O–Al from 1.97 to 2.85 Å, O–Al from 1.97 to 2.98 Å and Al–O from 1.97 to 2.64 Å. Its largest moments, in μB, are 0.99 on Zr, 0.23 on La and 0.11 on O.", "energy_eV": {"HSE06": -9335.545}, "of_which_Kumagai_Oba_correction_eV": 0.428}, {"method": "HSE06", "charge": -4, "stable_for_fermi_levels_eV": null, "net_spin_μB": 1, "structure": "One La lies 0.30 Å from a 6-fold site of Al, with 7 O at 2.12 to 3.15 Å. One Zr lies on a 6-fold site of Al, with 6 O at 2.12 to 2.25 Å and 3 Al at 2.53 to 2.74 Å. Those two atoms are 2.77 Å apart. Of the host's other atoms, these have drawn together: Al–Al from 3.85 to 2.53 Å. Of the host's other atoms, these have drawn apart: O–Al from 1.97 to 2.88 Å, O–Al from 1.97 to 3.06 Å and Al–O from 1.97 to 2.72 Å. Its largest moments, in μB, are 0.61 on Zr and 0.16 on La.", "energy_eV": {"HSE06": -9327.526}, "of_which_Kumagai_Oba_correction_eV": 1.251}], "search": {"charges_tried": [-5, -4, -3, -2, -1, 0, 1, 2, 3], "r2SCAN_relaxations_in_the_small_cell": 556, "r2SCAN_relaxations_in_the_main_cell": 77, "HSE06_relaxations": 35}, "host_crystal": {"lattice": "relaxed in r²SCAN", "primitive_cell_Å": ["-4.7587 0.0000 0.0000", "2.3794 -4.1212 0.0000", "-2.3794 1.3737 4.3315"], "atoms_Å": ["Al -4.7587 0.0000 1.9243", "Al 0.0000 -2.7474 2.4072", "Al -2.3794 -1.3737 0.2415", "Al -2.3794 -1.3737 4.0901", "O -3.3008 0.0000 3.2487", "O -1.4579 -2.7474 1.0829", "O -3.1083 -2.8586 3.2487", "O -1.6504 0.1112 1.0829", "O -0.7289 -1.2626 3.2487", "O -4.0298 -1.4849 1.0829"], "static_permittivity_in_r2SCAN_xx_yy_zz": [9.3, 9.3, 11.3], "supercells": {"small": {"atoms": 80, "nearest_image_Å": 9.5}, "main": {"atoms": 190, "nearest_image_Å": 12.7, "matrix": [[-2, -3, -1], [0, 2, -1], [3, 0, -1]], "k_point": [0.23, -0.23, -0.25]}, "large": {"atoms": 380, "nearest_image_Å": 16.1}}}, "notes_on_the_results": {"notes_with_values_in_HSE06_unless_they_name_another_method": ["La_Al–Zr_Al(-2) has more electrons than such parts usually hold, near the conduction band, so some may be the host's own.", "Zr_Al(-3) has a state in which atoms of the host have left their sites to take the further electrons, which isn't counted. It would lie under the more positive charges for a Fermi level above 8.06 eV.", "Zr_Al(-2) has a state in which atoms of the host have left their sites to take the further electrons, which isn't counted. It would lie under the more positive charges for a Fermi level above 8.03 eV."]}, "run_times": ["search of many r²SCAN relaxations, four at a time, in the small cell, 12 runs (80 atoms): 520 to 1,489 s each on 16 vCPUs (AMD EPYC).", "r²SCAN relaxation, in the main cell, 79 runs: 32 to 343 s each on 8 vCPUs (AMD EPYC, Intel Xeon).", "HSE06 band edges, in the primitive cell (10 atoms): 9 s on 32 vCPUs (AMD EPYC).", "r²SCAN band edges, in the primitive cell, 2 runs (10 atoms): 8 to 29 s each on 32 vCPUs (AMD EPYC).", "HSE06 relaxation, in the main cell, 36 runs: 5 to 22 s each on one H100.", "r²SCAN relaxation, in the large cell: 32 s on 32 vCPUs (AMD EPYC).", "r²SCAN relaxation, in the large cell, 7 runs: 6 to 11 s each on one H100.", "PBE0 relaxation, in the main cell, 8 runs: 5 to 12 s each on one H100.", "PBE0 band edges, in the primitive cell (10 atoms): 10 s on 32 vCPUs (AMD EPYC)."]}